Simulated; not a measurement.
{"formula": "Rb2TcI5Br", "space_group": "I4mm", "property": "relaxed structure and formation energy", "method": {"name": "r²SCAN+rVV10", "program": "our DFT code"}, "notes": ["A learned potential took the relaxation's first steps, and DFT finished it. No distortion of lower symmetry was looked for, except any that an order of spins or orbitals brings, so the crystal may be unstable against one.", "The values with spin–orbit coupling rest on a further run, with no atom moved and the spins started along c. All the others leave it out. In our tests on six compounds, our DFT code and VASP differed by 0.01 eV per atom on average in the coupling's effect on the formation energy.", "The hull is built from a list of measured and predicted phases of these elements, in the same method. Most of those were relaxed by a learned potential and then loosely by DFT, which in a few left the potential's cell as it was.", "In our tests the cohesive energies of 22 transition metals missed by 0.4 eV per atom on average, and a compound carries its elements' errors in proportion.", "The density takes Tc's mass number as 98.", "A label such as I1 counts that element's sites, in the structure's order.", "The formation energy is relative to bcc Rb, hcp Tc, solid I₂ and solid Br₂.", "Our list of phases has no other structure of this formula, so none was compared.", "Technetium has no stable isotope, so this crystal is radioactive.", "Its gap is called direct or indirect in the zone of the magnetic cell, which is twice as large as the crystal's primitive cell and folds its bands.", "Without a U, the gap in r²SCAN+rVV10 of a compound with moments on an open d shell can be several times too narrow.", "With spin–orbit coupling a gap in r²SCAN+rVV10 is usually too narrow, so it needn't be nearer the real one than the gap without.", "r²SCAN+rVV10 can choose the wrong magnetic order, or give one to a crystal that really has none."], "values": {"formation_energy_eV_per_atom": -0.989, "energy_above_hull_meV_per_atom": 6, "cohesive_energy_eV_per_atom": 2.88, "band_gap_eV": 1.09, "gap_is_direct": true, "least_direct_gap_eV": 1.09, "density_g_per_cm3": 4.73, "volume_Å3_per_atom": 38.35, "magnetic_order": "antiferromagnetic", "kind_of_order_is_decided_in_this_method": true, "net_moment_μB_per_formula_unit": 0.0, "formation_energy_with_spin_orbit_eV_per_atom": -0.978, "band_gap_with_spin_orbit_eV": 0.92, "dimensions_of_bonding": 3, "is_polar": true, "nearest_neighbours_Å": {"Tc–Br": 2.53, "Tc–I": 2.72, "Rb–I": 3.92}, "neighbours": {"Rb": "10 I (4 at 3.92, 4 at 3.93 and 2 at 3.97 Å) and 2 Br at 3.97 Å [RbI₁₀Br₂ cuboctahedron]", "Tc": "1 Br at 2.53 Å and 5 I (1 at 2.72 and 4 at 2.74 Å) [TcBrI₅ octahedron]", "I1": "1 Tc at 2.72 Å and 4 Rb at 3.97 Å", "I2": "1 Tc at 2.74 Å and 4 Rb (2 at 3.92 and 2 at 3.93 Å)", "Br": "1 Tc at 2.53 Å and 4 Rb at 3.97 Å"}, "lowest_mixture_of_other_formulas": [{"formula": "Rb2TcI6", "space_group": "Fm-3m", "share_of_atoms": 0.833, "formation_energy_eV_per_atom": -0.931, "structure_is_from": "the Materials Project"}, {"formula": "Rb2TcBr6", "space_group": "Fm-3m", "share_of_atoms": 0.167, "formation_energy_eV_per_atom": -1.314, "structure_is_by_analogy": true}], "energy_above_that_mixture_meV_per_atom": 6}, "structure": {"cell": {"a": 7.937, "c": 10.959}, "sites": [["Rb", "4b", 0, 0.5, 0], ["Tc", "2a", 0, 0, 0.2473], ["I", "2a", 0, 0, 0.495], ["I", "8c", 0.2441, 0.2441, 0.2496], ["Br", "2a", 0, 0, 0.0162]], "relaxed_in": "r²SCAN+rVV10", "before_relaxation": {"source": "a calculated one from the Alexandria database", "space_group": "I4mm", "cell": {"a": 8.133, "c": 11.421}, "sites": [["Rb", "4b", 0, 0.5, 0], ["Tc", "2a", 0, 0, 0.2478], ["I", "2a", 0, 0, 0.4876], ["I", "8c", 0.2397, 0.2397, 0.249], ["Br", "2a", 0, 0, 0.0248]]}}, "notes_on_the_results": {"on_the_method": {"known_error": "On compounds with a large volume per atom in our tests, it missed measured formation enthalpies by 0.06 eV per atom and volumes by 1.7% on average. Its competing phases and elements may have used any of our builds. Put on one zero, their energies agreed within 0.13 meV per atom in nine of ten, but about one magnetic run in fifty ended in another state."}}, "run_times": {"relaxation_and_ground_state": ["The learned potential PET-MAD, first guess at the structure, which DFT may not use (9 atoms): 13 s on 4 vCPUs (AMD EPYC).", "Our DFT code, r²SCAN+rVV10 single point, 5 runs (9 atoms): from 12 s (75 k-points, light settings) to 39 s (128 k-points, spin-polarised) on 4 vCPUs (Intel Xeon), summing to 1.8 min.", "Our DFT code, r²SCAN+rVV10 single point, 3 runs (18 atoms, 32 k-points, spin-polarised, light settings): 8 to 12 s each on 16 vCPUs, summing to 29 s.", "Our DFT code, r²SCAN+rVV10 relaxation, 4 runs (spin-polarised): from 18 s (9 atoms, 128 k-points, 2 steps) to 70 s (18 atoms, 64 k-points, 4 steps) on 16 vCPUs (Intel Xeon), summing to 2.3 min.", "Our DFT code, r²SCAN+rVV10 single point with band energies, 3 runs (18 atoms, spin-polarised): from 15 s (8 k-points, bands at 10 k-points) to 77 s (64 k-points, bands at 40 k-points) on 16 vCPUs (Intel Xeon), summing to 2.3 min.", "Our DFT code, r²SCAN+rVV10+SOC single point with band energies, 2 runs (18 atoms, 8 k-points): 27 s (with a search for the band edges over many further k-points) and 48 s (bands at 10 k-points) on 16 vCPUs.", "Together these used 1.8 vCPU-hours."]}}